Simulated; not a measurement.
{"formula": "BaMg3TiN4", "space_group": "Cm", "property": "doping limits", "method": {"name": "r²SCAN supercells of the charged native defects, at one k-point, corrected for their size, and set against HSE06's band edges", "program": "VASP 6.6.1, with our DFT code for the band edges and the permittivity, and pydefect 0.10.1 for the correction", "known_error": "Where two crystals' limits differed by 0.75 eV or more, the one with the lower value had reached the higher measured carrier density in 26 of 26 p-type pairs, mostly against three oxides, and 36 of 47 n-type ones, and in wide gaps the limits can be too hopeful by 0.7 eV or more."}, "notes": ["A limit is the Fermi level at which the first of these native defects costs nothing, and says nothing of whether a dopant dissolves or is shallow.", "Aligned by the mean electrostatic potential, HSE06's valence-band top lies 0.51 eV below r²SCAN's, and its conduction-band bottom 0.21 eV above r²SCAN's, whose gap is 2.61 eV with the supercell's settings. HSE06 can make a gap this wide too narrow, and both limits too hopeful. In our tests the limits were up to 0.7 eV too hopeful in main-group oxides and nitrides, and the gaps fell shortest in salts, while those of titanates and a tantalate were about right. The chemical potentials are bounded by the crystal's competing phases, calculated in our DFT code with r²SCAN at 0 K, and by N₂ at 1000 K and 1 bar, with free energies from CODATA and the NIST-JANAF tables. Any lower form of its own formula is ignored.", "The remaining notes are on the crystal's structure and ground state.", "The gap in r²SCAN is typically 20 to 30% too narrow, by our tests."], "values": {"host_band_gap_eV": 3.33, "p_type_limit_above_valence_band_eV": 1.29, "n_type_limit_below_conduction_band_eV": 0.77, "growth_for_these_limits": "the best for each doping"}, "structure": {"cell": {"a": 11.807, "b": 3.516, "c": 8.434, "beta": 134.28}, "sites": [["Ba", "2a", 0, 0, 0], ["Mg", "2a", 0.1848, 0, 0.5553], ["Mg", "2a", 0.3748, 0, 0.1948], ["Mg", "2a", 0.651, 0, 0.8303], ["Ti", "2a", 0.8204, 0, 0.4572], ["N", "2a", 0.2541, 0, 0.8546], ["N", "2a", 0.4044, 0, 0.6183], ["N", "2a", 0.62, 0, 0.3696], ["N", "2a", 0.7781, 0, 0.1967]], "relaxed_in": "r²SCAN", "starting_structure": "a calculated one, made by putting other elements into a structure from the Materials Project or the Crystallography Open Database and relaxing it with the learned potential PET-OMat"}, "ground_state": {"method": "r²SCAN", "program": "our DFT code", "energy_above_hull_meV_per_atom": 0, "magnetic_order": "none"}, "notes_on_the_results": {"notes": ["The limits are from vacancies of Ba, Mg, Ti and N; interstitial Ba, Mg, Ti and N; the antisites N on Ba, N on Mg, N on Ti, Ba on N, Mg on N, Ti on N, Ti on Ba, Ti on Mg and Mg on Ti. Of the sites of N, only three were calculated. Net charges are in brackets, with any spin. With its electrons paired, each is taken at its usual charges, or, if it has none, at growing charges of both signs, up to one that is too great for it, and beyond 4 only as far as its ions' full charges lead. Unpaired electrons are tried where one of those states has a level for them. A listed state needn't be the defect's stable one anywhere in the gap, and at a high charge may include carriers that the host traps beside it. The supercell has 72 atoms, and its images lie 11.0 Å apart. There, at one mean-value k-point, away from Γ, VASP relaxed 223 defect structures with PBEsol, and then, with r²SCAN, each defect's best at each charge that it held. A relaxation stops, often at its first step in the second functional, once it is predicted to gain under 4 meV more in the first or 8 meV in the second, and that gain is counted. One that runs out of steps may have up to 50 meV left. The size correction (after Kumagai and Oba) uses a static permittivity of 14.8 to 17.2 by axis.", "p-type limit: 1.29 eV, counted from the valence-band top into the gap. With the Fermi level there, Ti on Mg (2+) costs nothing. This is in the growth that favours p-type doping most, with chemical potentials, counted from the elements at 0 K, of −0.52 eV for Ba, −0.85 eV for Mg, −3.62 eV for Ti and −1.03 eV for N, in equilibrium with N₂ gas at 1000 K and 1 bar, solid Mg₃N₂ from the Materials Project and solid Ba₅Ti₂N₆ from the Materials Project.", "In that growth, with the Fermi level at the valence-band top, the formation energies, in the order in which the donors would pin it, are −2.58 eV for Ti on Mg (2+), −1.26 eV for the N vacancy (2+, spin 1/2), −1.83 eV for the N vacancy (3+), −1.72 eV for Mg on N (5+), −0.95 eV for Mg on N (4+, spin 1/2), −0.40 eV for interstitial Mg (2+), −0.15 eV for the N vacancy (+), −0.36 eV for interstitial Ti (4+), −0.44 eV for Ba on N (5+), −0.46 eV for Ti on N (7+), −0.33 eV for Ti on N (6+, spin 1/2), −0.15 eV for Ti on N (5+), −0.01 eV for Ti on Mg (+, spin 1/2), 0.14 eV for Mg on N (3+), 0.94 eV for interstitial Ti (3+, spin 1/2), 1.28 eV for Ba on N (4+, spin 1/2), 1.38 eV for Ti on N (4+, spin 1/2), 1.22 eV for interstitial N (3+), 1.01 eV for interstitial N (2+, spin 1/2), 2.11 eV for N on Mg (3+), 2.05 eV for Ti on Ba (2+), 3.14 eV for Ti on N (3+, spin 1), 3.23 eV for Ba on N (3+), 2.63 eV for Mg on N (2+, spin 1/2), 1.40 eV for interstitial N (+, spin 1), 3.39 eV for interstitial Ba (2+), 3.54 eV for N on Mg (2+, spin 1/2), 4.15 eV for N on Ti (2+, spin 1/2), 4.76 eV for N on Ba (2+, spin 1/2), 5.27 eV for Ti on N (2+, spin 1/2), 5.33 eV for Ba on N (2+, spin 1/2), 3.53 eV for Ti on Ba (+, spin 1/2), 3.78 eV for N on Mg (+), 4.43 eV for N on Ti (+), 5.10 eV for Mg on N (+), 5.19 eV for N on Ba (+), 6.27 eV for interstitial Ba (+, spin 1/2), 7.73 eV for Ba on N (+) and 8.33 eV for Ti on N (+). Where a defect costs more at a greater charge, by these energies it never takes that charge with the Fermi level in the gap. Ti on Mg (2+) has 4 N at 1.91 to 2.03 Å, where Mg had 4 N at 2.07 to 2.31 Å.", "n-type limit: 0.77 eV, counted from the conduction-band bottom into the gap. With the Fermi level there, Mg on Ti (2−) costs nothing. This is in the growth that favours n-type doping most, with chemical potentials, counted from the elements at 0 K, of 0.00 eV for Ba, −0.14 eV for Mg, −1.85 eV for Ti and −2.13 eV for N, in equilibrium with elemental Ba, solid BaMg₂ from the Materials Project and solid MgTiN₂ from the Materials Project.", "In that growth, with the Fermi level at the conduction-band bottom, the formation energies, in the order in which the acceptors would pin it, are −1.55 eV for Mg on Ti (2−), −0.09 eV for the Ba vacancy (2−), 0.89 eV for the Ti vacancy (4−), 0.85 eV for the Mg vacancy (2−), 1.30 eV for interstitial N (3−), 1.85 eV for the Ti vacancy (3−, spin 1/2), 3.42 eV for N on Mg (5−), 0.73 eV for Mg on Ti (−, spin 1/2), 3.88 eV for N on Ba (5−), 2.50 eV for N on Ba (3−), 3.66 eV for N on Ti (4−, spin 1/2), 3.75 eV for N on Mg (4−, spin 1/2), 2.08 eV for interstitial N (2−, spin 1/2), 5.28 eV for N on Ti (5−), 3.43 eV for N on Mg (3−), 3.93 eV for N on Ti (3−, spin 1), 1.85 eV for the N vacancy (−), 3.74 eV for N on Ba (2−, spin 1/2), 3.91 eV for N on Mg (2−, spin 1/2), 2.20 eV for interstitial N (−), 6.93 eV for Mg on N (3−), 8.16 eV for Ti on N (3−), 5.54 eV for N on Ti (2−, spin 1/2), 2.84 eV for the Ba vacancy (−, spin 1/2), 2.95 eV for the Mg vacancy (−, spin 1/2), 9.52 eV for Ba on N (3−), 6.42 eV for Mg on N (2−, spin 1/2), 8.06 eV for Ti on N (2−, spin 1/2), 9.27 eV for Ba on N (2−, spin 1/2), 5.20 eV for N on Ba (−, spin 1), 5.44 eV for N on Mg (−, spin 1), 6.60 eV for Mg on N (−), 6.93 eV for N on Ti (−), 7.80 eV for Ti on N (−) and 9.35 eV for Ba on N (−). Where a defect costs more at a greater charge, by these energies it never takes that charge with the Fermi level in the gap. Mg on Ti (2−) has 4 N at 2.03 to 2.19 Å, where Ti had 4 N at 1.88 to 2.01 Å.", "N on Ba (3+) and N on Ti (3+) are left out, since each doesn't hold that charge here, and takes electrons from the valence band or from distant atoms. The N vacancy (3−), the N vacancy (2−), N on Ba (4−), N on Ti (7−) and N on Ti (6−) are left out, since each doesn't hold that charge here, and gives electrons to the conduction band or to distant atoms. Whether a defect holds a charge was tested only in PBEsol or r²SCAN, so a state that is left out might be held with the Fermi level between r²SCAN's band edge and HSE06's. A hole or an electron in a wide orbital that is made of a band's own states is taken to move with that band's edge from r²SCAN to HSE06. The formation energies above include that change, which is 0.21 eV for interstitial Ba (+, spin 1/2), 0.43 eV for the N vacancy (−), 0.51 eV for the Ba vacancy (−, spin 1/2), 0.43 eV for Ba on N (−), 0.43 eV for Ba on N (3−), 0.43 eV for Ba on N (2−, spin 1/2), 0.43 eV for Mg on N (−) and 0.43 eV for Mg on N (3−)."]}, "run_times": {"this_property": ["Our DFT code, r²SCAN single point (9 atoms, 81 k-points): 16 s on 4 vCPUs (Intel Xeon).", "Our DFT code, HSE06 single point with band energies (9 atoms, 81 k-points, bands at 8 k-points): 83 s on 16 vCPUs (AMD EPYC).", "Our DFT code, r²SCAN single point with band energies (9 atoms, 192 k-points, bands at 4 k-points): 18 s on 4 vCPUs (Intel Xeon).", "Our DFT code, r²SCAN DFPT Γ-point phonons, permittivity and Born charges with their ground state (9 atoms, 144 k-points, further k-points of its own for the field's response): 22 s on 16 vCPUs (AMD EPYC).", "pydefect, finite-size charge corrections, 303 runs: 1 to 5 s each on 4 vCPUs, summing to 11 min.", "Its runs, timed or not, include those on the perfect crystal, and any on an element, but not those behind its hull of competing phases."]}}